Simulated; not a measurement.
{"formula": "CH4N6", "space_group": "P2_1/c", "property": "relaxed structure and formation energy", "method": {"name": "r²SCAN+rVV10", "program": "dft", "known_error": "On molecular and organic crystals with hydrogen in our tests, none with a Hubbard U, it put 14 formation energies 0.1 eV per atom below their measured enthalpies, and made volumes 5% too small, on average. Its competing phases and elements may have used any of our builds. Put on one zero, their energies agreed within 0.13 meV per atom in nine of ten, but about one magnetic run in fifty ended in another state."}, "notes": ["A learned potential took the relaxation's first steps, and DFT finished it. No distortion of lower symmetry was looked for, except any that an order of spins or orbitals brings, so the crystal may be unstable against one.", "The hull is built from a list of measured and predicted phases of these elements, in the same method. Most of those were relaxed by a learned potential and then loosely by DFT, which in a few left the potential's cell as it was.", "The formation energy leaves out zero-point energy, which matters with so much hydrogen, and in our tests those of compounds rich in N–H bonds lay 0.06 to 0.19 eV per atom below their measured enthalpies.", "The cohesive energy is relative to free atoms, and not to free molecules.", "An organic compound can lie far above the hull and still keep, since its bonds change only over high barriers.", "The groups are judged by their atoms' distances, and leave out bonds to metals.", "A label such as H1 counts that element's sites, in the structure's order.", "The formation energy is relative to graphite, H₂ molecules and N₂ molecules.", "Our list of phases has no other structure of this formula, so none was compared.", "In a crystal of molecules, the gap in r²SCAN+rVV10 was typically 35 to 45% narrower than by G₀W₀ in our tests."], "structure": {"cell": {"a": 6.437, "b": 6.007, "c": 10.6, "beta": 106.33}, "sites": [["C", "4e", 0.2042, 0.1457, 0.4344], ["H", "4e", 0.077, 0.5661, 0.7828], ["H", "4e", 0.2, 0.6933, 0.933], ["H", "4e", 0.2852, 0.0446, 0.7318], ["H", "4e", 0.5185, 0.02, 0.6971], ["N", "4e", 0.1617, 0.1534, 0.8793], ["N", "4e", 0.1786, 0.5531, 0.8757], ["N", "4e", 0.2248, 0.0049, 0.9795], ["N", "4e", 0.2915, 0.1767, 0.5646], ["N", "4e", 0.3029, 0.1009, 0.0902], ["N", "4e", 0.3547, 0.0115, 0.658]], "relaxed_in": "r²SCAN+rVV10", "before_relaxation": {"source": "a measured one from the Crystallography Open Database", "space_group": "P2_1/c", "cell": {"a": 6.78, "b": 6.112, "c": 10.694, "beta": 107.25}, "sites": [["C", "4e", 0.2035, 0.1509, 0.4352], ["H", "4e", 0.088, 0.557, 0.7919], ["H", "4e", 0.196, 0.662, 0.9294], ["H", "4e", 0.303, 0.052, 0.7222], ["H", "4e", 0.499, 0.04, 0.6925], ["N", "4e", 0.1589, 0.1547, 0.8785], ["N", "4e", 0.1753, 0.5459, 0.8787], ["N", "4e", 0.2248, 0.0052, 0.9771], ["N", "4e", 0.2943, 0.1835, 0.5638], ["N", "4e", 0.3059, 0.0973, 0.088], ["N", "4e", 0.3618, 0.0223, 0.6575]]}}, "values": {"formation_energy_eV_per_atom": 0.068, "energy_above_hull_meV_per_atom": 275, "cohesive_energy_eV_per_atom": 4.1, "band_gap_eV": 4.27, "gap_is_direct": false, "least_direct_gap_eV": 4.33, "density_g_per_cm3": 1.69, "volume_Å3_per_atom": 8.94, "magnetic_order": "none", "covalent_groups_of_non_metals_per_formula_unit": {"CH4N6": 1}, "dimensions_of_bonding": 0, "is_polar": false, "nearest_neighbours_Å": {"H–N": 1.02, "N–N": 1.28, "C–N": 1.34}, "neighbours": {"C": "3 N (2 at 1.34 and 1 at 1.35 Å)", "H1 and H3": "1 N at 1.02 Å, facing 1 N at 2.03 to 2.05 Å (N–H···N 165 to 172°)", "H2": "1 N at 1.03 Å, facing 1 N at 1.93 Å (N–H···N 159°)", "H4": "1 N at 1.02 Å, facing 1 N at 2.30 Å (N–H···N 138°)", "N1": "1 C at 1.34 Å and 1 N at 1.36 Å (C–N–N 106°)", "N2": "2 H at 1.02 and 1.03 Å (117° apart) and 1 C at 1.34 Å", "N3 and N5": "2 N at 1.28 to 1.36 Å (106 to 112° apart)", "N4": "1 C at 1.35 Å and 2 N at 1.36 and 1.38 Å", "N6": "2 H at 1.02 Å (108° apart) and 1 N at 1.38 Å"}, "lowest_mixture_of_other_formulas": [{"formula": "C3H6N6", "space_group": "P2_1/c", "share_of_atoms": 0.455, "formation_energy_eV_per_atom": -0.23}, {"formula": "N2", "space_group": "P4_2/mnm", "share_of_atoms": 0.303, "formation_energy_eV_per_atom": -0.047, "structure_is_from": "the Materials Project"}, {"formula": "NH3", "space_group": "P2_13", "share_of_atoms": 0.242, "formation_energy_eV_per_atom": -0.365, "structure_is_from": "the Materials Project"}], "energy_above_that_mixture_meV_per_atom": 275}, "measured": ["Measured at an unlisted temperature: a = 6.780 Å, b = 6.112 Å, c = 10.694 Å and β = 107.25° (Lyakhov et al., Acta Crystallographica C, 2001; COD 2011739). The relaxed volume is 7.1% smaller. In the measured cell, the relaxed fractional coordinates put every atom but H within 0.09 Å of its measured place, and every H within 0.20 Å. A measured place of H is often rough, above all where it was found with X-rays, which hardly see H and put it too near the atom that it is bonded to.", "Measured: volume 9.62 Å³/atom (293 K, diffraction)."], "notes_on_the_results": {"notes": ["Its volume ends 7% smaller than in the measured structure from which it began. The calculation leaves out thermal and zero-point expansion.", "The strongest bonds, judged by their lengths, form separate CH₄N₆ groups, and the shortest contact between those is H–N at 1.93 Å. Between atoms other than H it is N–N at 2.91 Å.", "The relaxed crystal is itself among the listed phases, and the Materials Project or the COD lists a sample in its space group.", "No moments survive from a start with parallel spins.", "The band gap is indirect, from the zone-boundary point k = (0.5, 0.5, −0.5) to a point near k = (0.28, 0, −0.33). The least direct gap lies at the zone-boundary point k = (0.5, 0, 0). Here k is in the reciprocal axes of the conventional cell."]}, "run_times": {"relaxation_and_ground_state": ["The learned potential PET-MAD, first guess at the structure, which DFT may not use (44 atoms): 21 s on 4 vCPUs (Intel Xeon).", "r²SCAN+rVV10 single point (44 atoms, 24 k-points, spin-polarised): 6 s on 16 vCPUs (AMD EPYC).", "r²SCAN+rVV10 relaxation, 2 runs (44 atoms): 11 s (90 k-points, 2 steps) and 18 s (24 k-points, 15 steps) on 16 vCPUs (AMD EPYC).", "r²SCAN+rVV10 single point with band energies, 3 runs (44 atoms, 24 k-points): from 7 s (bands at 10 k-points) to 12 s (bands at 73 k-points) on 16 vCPUs, summing to 29 s.", "Together these used 18 vCPU-minutes."]}}